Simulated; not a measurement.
{"formula": "K4AuBi", "space_group": "C2/c", "property": "Bader charges", "method": {"name": "r²SCAN, with Bader's analysis of the density", "program": "our DFT code", "known_error": "In our tests on over 100 crystals, our DFT code's and VASP's mean charges of an element differed by 0.01 e in the median, and by about 0.3 e at most, in perchlorates, where our DFT code's match a calculation with all the electrons."}, "notes": ["A Bader charge is not an oxidation state: in a salt it's usually smaller, and in an alloy it also counts how the atoms share the space.", "Our own script averages the atoms' charges, and gives any maximum of the density on a bond between two like atoms of a non-metal or metalloid to those atoms.", "The values leave out spin–orbit coupling.", "The remaining notes are on the crystal's structure and ground state.", "The ground state's two gaps alone don't show whether spin–orbit coupling has inverted the bands.", "Without spin–orbit coupling, the gap in r²SCAN of a compound of Pb, Bi or Po can be far wider than the real one, as it is in PbTe and Bi₂Te₃.", "With spin–orbit coupling a gap in r²SCAN is usually too narrow, unless the bands are inverted, so it needn't be nearer the real one than the gap without."], "structure": {"cell": {"a": 9.96, "b": 15.713, "c": 6.547, "beta": 109.09}, "sites": [["K", "8f", 0.1224, 0.1728, 0.0676], ["K", "8f", 0.1889, 0.433, 0.344], ["Au", "4e", 0, 0.0006, 0.25], ["Bi", "4e", 0, 0.6408, 0.25]], "relaxed_in": "r²SCAN", "starting_structure": "a calculated one from the Alexandria database"}, "values": {"mean_charges_e": {"K": 0.72, "Au": -0.89, "Bi": -1.99}, "mean_basin_volumes_Å3": {"K": 27.0, "Au": 44.6, "Bi": 89.6}}, "ground_state": {"method": "r²SCAN", "program": "our DFT code", "energy_above_hull_meV_per_atom": 45, "magnetic_order": "none"}, "run_times": {"this_property": ["Our DFT code, r²SCAN single point with Bader charges (12 atoms, 192 k-points): 35 s on 16 vCPUs (Intel Xeon)."]}}